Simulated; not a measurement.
{"formula": "ScFeNiSi2", "space_group": "I-4m2", "property": "orbital make-up of the electronic states", "method": {"name": "r²SCAN, with Löwdin's projections of the states", "program": "our DFT code", "known_error": "In our tests on 61 crystals, our DFT code and VASP agreed within 0.05 eV on a centre and 1 point on a share nine times in ten, but another choice of orbitals often changes a share by 10 to 60% of itself, and typically moves a centre by 0.1 eV, or by 0.3 for an early metal's d and 0.7 for a metal's p."}, "notes": ["Our DFT code projects the states on free atoms' orbitals, made orthogonal by Löwdin's method, and our own script averages over energy, so counts and shares are approximate.", "A shell's centre is the mean energy of the middle 80% of its filled states, over all its element's atoms, and its marks are the means around their 10% and 90% points. Its count includes its share of the bonds, so a formally empty shell has one too.", "Energies are from the Fermi level, and states are counted down to −12 eV, or −17 for Sc 3d and Si 3p. A shell may have gaps between its marks, so its centre is a mean and needn't be a level. Weight in a distant band can pull a mark far out, and the centre too.", "Densities of states are of both spins, and are converged to about 5%, except beside narrow peaks and in dips. Those at the Fermi level are averaged over about 0.1 eV, so beside a steep edge they take in its tail.", "The rest of the states lies in shells that aren't named, such as most elements' outer s, or in no orbital, as between the atoms. Most metals' empty p shells aren't projected on, so their neighbours' counts and shares take in part of that weight.", "The d shell of Sc is wide enough to take in part of the neighbours' states, so its weight in the filled states and at the Fermi level can be too high.", "The remaining notes are on the crystal's structure and ground state.", "r²SCAN puts the magnetic metals Cr, Fe and Co too low in energy beside many of their compounds, so one that has been made can seem unstable, most of all where that element is among its competing phases.", "r²SCAN can give a metal moments that are too large, or that the real one lacks, and can choose the wrong order."], "caution": "The crystal's structure or ground state is in some doubt; see the notes after the results.", "values": {"filled_shells": {"Sc 3d": {"electrons_per_atom": 1.9, "centre_eV": -2.21, "lower_mark_eV": -6.7, "upper_mark_eV": -0.3}, "Fe 3d": {"electrons_per_atom": 7.0, "centre_eV": -1.97, "lower_mark_eV": -4.1, "upper_mark_eV": -0.4}, "Ni 3d": {"electrons_per_atom": 8.9, "centre_eV": -2.52, "lower_mark_eV": -4.1, "upper_mark_eV": -1.1}, "Si 3p": {"electrons_per_atom": 3.2, "centre_eV": -3.79, "lower_mark_eV": -6.8, "upper_mark_eV": -1.3}}, "states_at_the_fermi_level_per_eV_per_atom": 0.58, "mean_states_per_eV_per_atom_in_ranges_from_the_fermi_level": {"−1.5 to 0 eV": 0.84, "−0.3 to 0 eV": 0.72, "0 to 0.3 eV": 0.49, "0 to 1.5 eV": 0.47}, "shares_at_the_fermi_level_percent": {"Fe 3d": 37, "Sc 3d": 23, "Ni 3d": 17, "Si 3p": 15, "the rest": 9}, "states_at_the_fermi_level_per_eV_per_atom_of_its_element": {"Sc 3d": 0.67, "Fe 3d": 1.08, "Ni 3d": 0.48, "Si 3p": 0.21}}, "structure": {"cell": {"a": 3.836, "c": 9.466}, "sites": [["Sc", "2a", 0, 0, 0], ["Fe", "2c", 0, 0.5, 0.25], ["Ni", "2d", 0, 0.5, 0.75], ["Si", "4e", 0, 0, 0.3752]], "relaxed_in": "r²SCAN", "starting_structure": "a calculated one from the Alexandria database"}, "ground_state": {"method": "r²SCAN", "program": "our DFT code", "energy_above_hull_meV_per_atom": 43, "magnetic_order": "antiferromagnetic"}, "notes_on_the_results": {"notes": ["Within 1.5 eV of the Fermi level the density of states, per eV and atom and averaged over about 0.1 eV, is highest (1.14) at −1.35 eV. Within 1.5 eV of the Fermi level it is lowest (0.36) at +0.70 eV.", "The remaining notes are on the crystal's structure and ground state.", "In its magnetic order, a distortion strains the crystal by up to 0.2%, which is averaged out in the structure that is given."]}, "run_times": {"this_property": ["Our DFT code, r²SCAN single point with density of states (10 atoms, 448 k-points, 2,352-point k-mesh for the density of states, spin-polarised): 59 s on 16 vCPUs (AMD EPYC)."]}}